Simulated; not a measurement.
{"defect": "a dangling bond on C, backed by three C", "passivant": "H", "place": "0.9 Å into the diamond from interface 2, diamond(111) under SiO₂", "stack": "SiO₂ on diamond(111)", "series": ["H on the dangling bonds in a stack of SiO₂ on diamond(111)"], "model": "The clean cell has 294 atoms and is 10.1 × 11.0 Å in the plane. It repeats 10 Å of diamond and 10 Å of amorphous SiO₂, with no vacuum. In the plane the diamond has r²SCAN's lattice constant (a = 3.560 Å). The film is one small, fully bonded network of about 2.2 g/cm³, which stands in for the glass. Each face has 18 C–O bonds to the film. In r²SCAN the oxide's conduction band lies under the diamond's. The cell is one of 48 networks that were annealed by switching bonds under a model of springs, with four H atoms on chosen sorts of site. The learned potential PET-MAD relaxed the lowest, and r²SCAN chose among eight for a low energy, a clean gap, a small field in the channel and a usual density. The cell was aged until 47 anneals and pushes with PET-MAD proposed nothing that r²SCAN put 0.01 eV lower. r²SCAN then relaxed its atoms and its period. A real interface has many local structures, and this is only one.", "method": "Plane-wave PAW DFT in our DFT code, with waves that fade out about a cutoff of 510 eV and end at 561, the one k-point (¼, ¼, ¼) and 0.01 eV of Gaussian smearing. The meta-GGA r²SCAN and the screened hybrid HSE06 each relaxed all the atoms, at a fixed lattice. The learned potential PET-MAD, which knows no charge, relaxed 12 starts of the bare defect and 13 with the passivant, and proposed their forms. Rough neutral single points, and then the relaxed states' orbitals, suggested which charges could be stable with the Fermi level between about -1.6 and 5.3 eV on HSE06's scale below. No charge past ±4 was tried, nor past ±2 in a cell that differs from the clean one only by an O atom or an added H. r²SCAN relaxed the likeliest forms, and any that were built by rule, with the charge +1, 0 or −1 when bare and 0 with the passivant. In each charge that the passivated one held, it also relaxed any new form among the lowest two that another learned potential found from those forms and 32 or more distortions. HSE06 relaxed the lowest of them, and further starts. Each charge's lowest state was then solved again with a free spin and a search for lower electronic states. A charge counts only if it stays at the defect, and its periodic images are removed by this study's own solution of Komsa and Pasquarello's model for layered dielectrics. The single points are only of the charges that HSE06 holds. So small a cell can't show a shallow level. A layer's band edges are calculated apart, in the same functional on a k-mesh, and lined up by the potential at its inner atoms. They are the bulk material's, and lack a thin layer's confinement, though a monolayer's are those of the lone sheet. A crystal's have r²SCAN's shift from spin–orbit coupling, which nothing else has, and a glass's lie in the tails of its bands. No energy has vibrations or temperature.", "known_errors": "Against 10 measured activation energies of H₂'s reaction with dangling bonds and of the H's loss, with zero-point terms, HSE06 was 0.35 eV off on average (16% of their size). That missed our marks, but beat predicting no change between like cases. The others' mean misses were: HISS 0.36 eV (17%), r²SCAN 0.39 eV (18%). At the Si and Ge of a channel, its barriers counted from H₂ in the gas were on average 0.33 eV too low (21%), and its energies to free an H atom 0.48 eV too high (18%). Some of the measured barriers count from H₂ dissolved in the oxide, which could move that first error by 0.1 eV (6%) either way. Those are all in Si, SiGe, SiC or SiO₂, and no other material's, passivant's or step's energy was checked. r²SCAN's anharmonic X–H stretches were on average 2.6% from 12 measured ones, some of them on free surfaces. That failed our check, as it did no better between like cases than predicting no change. Against 10 measured levels of dangling bonds at Si and SiC under SiO₂, HSE06 was 0.58 eV off on average (28% of the gap). That failed our check, as it did no better between like cases than predicting no change. On Si its +1/0 levels were on average 0.31 eV too low (28%), and its 0/−1 levels 0.13 eV too high (12%). On SiC those of a C adatom over a second-layer C, which may not be the measured centre, were 2.01 eV too high (62%). On the hollow site, which was tried afterwards, its +1/0 level was 0.43 eV too low (13%), and its 0/−1 level 0.92 eV too high (28%). Against 46 measured levels of main-group defects in bulk crystals, placed in the middle of such stacks' channels, HSE06 gave a value for 43, and was 0.13 eV off on average (7% of the gap). That missed our marks, but beat predicting no change between like cases. Against 24 measured levels of transition metals placed likewise, HSE06 was 0.18 eV off on average (13% of the gap). That passed our check. Against 9 measured levels in insulators, which are less surely assigned, HSE06 gave a value for 7, and was 0.54 eV off on average (8% of the insulator's calculated gap), mostly too low. That missed our marks, but beat predicting no change between like cases. Against 36 measured valence offsets at insulators, HSE06 was 0.73 eV off on average (36% of their size), mostly too low. That missed our marks, but beat predicting no change between like cases. HSE06's isotropic hyperfine couplings were a median of 22% from 9 measured ones. That missed our marks, but beat predicting no change between like cases. A 4×4 k-mesh moved r²SCAN's formation energies of seven defects by up to 0.03 eV (about 1%) in a stack on Si that is 12 Å wide, and a Si vacancy's by 0.18 eV (about 5%) in one of 11 Å. The search for forms had one round unless the method says two, and it can miss a lower one, above all in a glass. After one round, a harder search put some charge over 0.1 eV lower in r²SCAN in 18 of 70 random defects, by 0.55 eV on average (19% of those formation energies) and up to 1.3. After two, a third round did so in 8 of 50 others, by 0.47 eV on average (23% of those formation energies) and up to 1.0. A state with fewer than two unpaired electrons had our DFT code's light search for lower electronic states, and its standard one lowered none of 180 such states. In 139 defects, VASP's r²SCAN levels on the same structures differed by 0.02 eV on average (0.8% of the first layer's HSE06 gap). In 73 cases drawn at random, a wider search from another seed found a passivated form over 0.1 eV lower in r²SCAN for 21, by up to 3.44 eV (74% of its binding energy). In 69 cases, VASP's r²SCAN binding energy on the same structures differed by 0.03 eV on average (0.5%).", "notes": ["The passivated site is the clean stack's own, which was built round this H.", "In each charge the search preferred forms in which the passivant stays as a cap on that atom. One with other bonds can be lower.", "The lone interstitial: In HSE06's charge +1 it brings the new bonds C121–H295 and C145–H295. In HSE06's charge 0 it brings the new bonds C121–H295 and C145–H295. In HSE06's charge −1 it brings the new bonds C121–H295 and C145–H295.", "In HSE06 the conduction band of amorphous SiO₂ reaches into the gap of diamond, to 4.03 eV, so a level or a Fermi level over that lies in that band.", "With the passivant: No other charge was run, as no form had an orbital at the defect that could take one in that range. This cell can't show a shallow level."], "conventions": "Edges, levels and orbitals count from each functional's own valence edge of diamond, where that layer comes nearest to the bare defect, though a lone interstitial inside that layer counts from the edge at its own place. A built-in field makes that edge vary with depth, which moves any energy that changes the charge. A binding energy is what it takes to remove the passivant, and a reaction energy is negative where passivation gives energy off. An energy at an edge or at mid-gap has the Fermi level there in diamond, and each defect in its lowest held charge. Atoms keep their numbers in the clean stack, added ones follow those, and z runs across the layers. Each near atom is at its periodic image nearest the defect, so a bond may cross the cell's edge. An IAO charge is an atom's charge in our DFT code's intrinsic atomic orbitals.", "band_edges_eV": {"HSE06": {"diamond": {"valence": 0.0, "conduction": 5.29}, "amorphous SiO₂": {"valence": -3.44, "conduction": 4.03}}, "HISS": {"diamond": {"valence": 0.0, "conduction": 6.02}, "amorphous SiO₂": {"valence": -3.7, "conduction": 4.84}}, "TASK": {"diamond": {"valence": 0.0, "conduction": 4.32}, "amorphous SiO₂": {"valence": -3.7, "conduction": 4.79}}, "r²SCAN": {"diamond": {"valence": 0.0, "conduction": 4.35}, "amorphous SiO₂": {"valence": -3.08, "conduction": 3.29}}, "G₀W₀ from HSE06, in the bulk crystal, on HSE06's scale, with no like correction to the defect's levels": {"known_error": "G₀W₀'s edges aren't shown to be better than the hybrids'. It has no vertex terms or vibrations, its gap of Si is 1.41 eV, or 26% over the 1.12 measured at room temperature, and a start from r²SCAN made seven crystals' gaps 6 to 15% narrower.", "diamond": {"valence": -0.88, "conduction": 5.21}}}, "binding_energy_eV": {"against a free H atom": {"with both in charge 0": {"HSE06": 4.49, "HISS": 4.53, "r²SCAN": 4.45}, "at the valence edge": {"HSE06": 4.49, "HISS": 4.4, "r²SCAN": 4.45}, "at mid-gap": {"HSE06": 4.49, "HISS": 4.53, "r²SCAN": 4.45}, "at the conduction edge": {"HSE06": 2.39, "HISS": 2.25, "r²SCAN": 2.76}}, "against interstitial H, as found at one place 3.0 Å into the diamond": {"at the valence edge, where HSE06 gives that the charge +1": {"HSE06": 5.67, "r²SCAN": 6.0}, "at mid-gap, where HSE06 gives that the charge 0": {"HSE06": 7.17, "r²SCAN": 6.95}, "at the conduction edge, where HSE06 gives that the charge −1": {"HSE06": 3.7, "r²SCAN": 4.27}}}, "reaction_energy_at_mid-gap_eV": {"exchanging atoms with H₂ molecules": {"HSE06": -2.23, "HISS": -2.27, "r²SCAN": -2.12}}, "effect on the gap of diamond": {"bare, it has a deep level in the gap; with the passivant, it is neutral across the gap": ["HSE06", "HISS", "r²SCAN"]}, "lowest_held_charges_as_the_Fermi_level_rises_through_that_gap": {"bare": {"HSE06": ["+1", "0", "−1"], "HISS": ["+1", "0", "−1"], "TASK": ["0", "−1"], "r²SCAN": ["0", "−1"]}, "passivated": {"HSE06": ["0"], "HISS": ["0"], "r²SCAN": ["0"]}}, "charge_transition_levels_eV": {"bare": {"+1/0": {"HSE06": 0.0, "HISS": 0.13, "TASK": -0.55, "r²SCAN": -0.4}, "0/−1": {"HSE06": 3.2, "HISS": 3.74, "TASK": 2.4, "r²SCAN": 2.66}}, "passivated": "No deep level was found."}, "agreement_of_the_functionals": {"spread_of_the_binding_energy_at_mid-gap": "0.08 eV, or 2% of HSE06's binding energy", "all_give_the_reaction_with_the_elements_one_sign": true, "all_give_one_effect_on_the_gap": true}, "bare_at_mid-gap_in_HSE06": [{"charge": "0", "net_spin_moment_mu_B": 1, "atoms": [{"atom": "C14", "bonds_angstrom": {"C39": 1.493, "C29": 1.493, "C22": 1.493}, "bond_angles_degrees": [113.7, 113.7, 113.9], "iao_charge": 0.0, "iao_charge_in_the_clean_stack": -0.16}], "largest_move_of_a_host_atom_angstrom": {"within 5 Å": 0.1, "beyond": 0.01}, "hirshfeld_spins": {"C14": 0.61}, "hyperfine_couplings_MHz": [{"atom": "C14", "isotope": "C-13", "isotropic": 224.4, "principal_values": [147.5, 147.5, 378.3]}, {"atom": "C42", "isotope": "C-13", "isotropic": 33.1, "principal_values": [27.6, 28.2, 43.4]}, {"atom": "C59", "isotope": "C-13", "isotropic": 33.0, "principal_values": [27.6, 28.2, 43.3]}, {"atom": "C22", "isotope": "C-13", "isotropic": -21.8, "principal_values": [-24.4, -23.7, -17.4]}], "localised_orbitals": [{"eV": -0.17, "spin": "up", "filling": 1.0, "share_on_the_near_atoms": 0.74, "largest_shares": {"C14": 0.44}}, {"eV": 3.3, "spin": "down", "filling": 0.0, "share_on_the_near_atoms": 0.86, "largest_shares": {"C14": 0.58}}], "included_correction_for_periodic_images_eV": 0.0}], "passivated_in_HSE06": [{"charge": "0", "net_spin_moment_mu_B": 0, "atoms": [{"atom": "C14", "bonds_angstrom": {"H203": 1.083, "C29": 1.525, "C39": 1.525, "C22": 1.525}, "bond_angles_degrees": [108.7, 108.8, 108.9, 110.1, 110.1, 110.2], "iao_charge": -0.16, "iao_charge_in_the_clean_stack": -0.16}, {"atom": "H203", "bonds_angstrom": {"C14": 1.083}, "iao_charge": 0.2, "iao_charge_in_the_clean_stack": 0.2}], "distances_across_the_defect_angstrom": {"C14–H203": 1.08}, "largest_move_of_a_host_atom_angstrom": {"within 5 Å": 0.0, "beyond": 0.0}, "included_correction_for_periodic_images_eV": 0.0, "near_atoms_angstrom": {"H203": [0.0, 0.0, -0.54], "C14": [0.0, 0.0, 0.54], "C29": [-1.25, -0.72, 1.03], "C22": [1.25, -0.72, 1.04], "C39": [0.0, 1.45, 1.03], "C9": [1.24, 2.18, 0.47], "C2": [1.26, -2.17, 0.5], "C13": [-1.24, -2.17, 0.52], "C12": [2.51, 0.02, 0.51], "C16": [-1.27, 2.16, 0.52], "O237": [-1.3, 2.09, -0.86], "O274": [-1.17, -2.16, -0.87], "O267": [2.46, 0.06, -0.88], "O265": [1.23, -2.12, -0.91], "O270": [1.2, 2.13, -0.95], "O261": [-2.46, -0.02, -0.94], "C49": [-1.26, -0.72, 2.56], "C59": [0.0, 1.46, 2.55], "C42": [1.26, -0.72, 2.56]}}], "hydrogen's_vibrations_in_r²SCAN": {"charge": "0", "stretches_with_only_that_bond's_atoms_moving_per_cm": [{"bond": "C14–H203", "length_angstrom": 1.085, "with_H": {"harmonic": 3150, "anharmonic_fundamental": 3036}, "with_D": {"harmonic": 2313, "anharmonic_fundamental": 2251}}], "harmonic_modes_of_its_H_with_all_other_atoms_held_per_cm": [1222, 1227, 3042], "their_zero_point_energy_eV": {"H": 0.34, "D": 0.241}}, "run_times": ["r²SCAN relaxation in our DFT code, 4 runs (293 to 294 atoms): 35 to 94 s each on 16 vCPUs (AMD EPYC).", "search of the defect's forms with the learned potential PET-MAD, 4 runs (293 to 295 atoms): 250 to 666 s each on 16 vCPUs (AMD EPYC, Intel Xeon).", "r²SCAN single point with a search for lower states in our DFT code, 4 runs (293 to 294 atoms): 80 to 221 s each on 16 vCPUs (AMD EPYC, Intel Xeon).", "r²SCAN rough single points on the proposed forms in our DFT code, 10 runs (293 to 295 atoms): 62 to 123 s each on 16 vCPUs (AMD EPYC, AMD EPYC 9755, Intel Xeon).", "HSE06 relaxation in our DFT code (294 atoms): 226 s on 16 vCPUs (AMD EPYC).", "HSE06 single point with a search for lower states in our DFT code (294 atoms): 32 s on one H200.", "HSE06 relaxation in our DFT code, 7 runs (293 to 295 atoms): 12 to 18 s each on one H100.", "HSE06 single point with a search for lower states in our DFT code, 3 runs (293 atoms): 842 to 2,074 s each on 16 vCPUs (AMD EPYC, Intel Xeon).", "HISS single point with a search for lower states in our DFT code, 3 runs (293 atoms): 926 to 3,263 s each on 16 vCPUs (AMD EPYC, Intel Xeon).", "HISS single point with a search for lower states in our DFT code (294 atoms): 50 s on one H200.", "TASK single point with a search for lower states in our DFT code, 4 runs (293 to 294 atoms): 69 to 255 s each on 16 vCPUs (AMD EPYC, Intel Xeon).", "r²SCAN relaxation in our DFT code, 23 runs (294 to 295 atoms): 9 to 16 s each on one H100.", "relaxations with a learned potential, and not DFT, 7 runs (294 to 295 atoms): 7 to 23 s each on one shared H100.", "r²SCAN single point with a search for lower states in our DFT code, 4 runs (294 to 295 atoms): 10 to 17 s each on one H100.", "HSE06 single point with a search for lower states in our DFT code, 4 runs (294 to 295 atoms): 27 to 31 s each on one H100.", "HISS single point with a search for lower states in our DFT code (294 atoms): 61 s on one H100.", "r²SCAN displacements of hydrogen in our DFT code (294 atoms): 510 s on 16 vCPUs (Intel Xeon Platinum 8488C)."]}